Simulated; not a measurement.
{"formula": "Ag3Ga(PO4)2", "space_group": "C2/m", "property": "infrared spectrum", "method": {"name": "r²SCAN, from the harmonic vibrations at Γ and the Born charges", "program": "dft", "known_error": "In our tests of r²SCAN on 200 measured infrared and Raman lines of 41 crystals, half of the frequencies were within 1.6% and nine in ten within 7%, soft ones worst, but no intensity was compared with a measurement."}, "notes": ["By symmetry, the optical modes are 11Ag + 7Bg, seen in Raman spectra alone; and 8Au + 13Bu, seen in infrared spectra alone.", "Only a few kinds of bond are examined in naming a mode's motion, so it may also stretch others.", "The lines are at their harmonic, transverse frequencies, and a negative one is imaginary. Stability away from Γ wasn't calculated. Intensities are areas, averaged over directions and for a mole of the formula as it's written. A relative one has the largest as 100, and is null where symmetry forbids the line. Brackets give the direction of the field that is absorbed. Only the main shares of the kinetic energy are given.", "The remaining notes are on the crystal's structure and ground state.", "r²SCAN puts Cu's and Ag's filled d levels too high, so such a compound's gap is typically 0.8 to 1.5 eV too narrow, and can close."], "caution": "Some of these results are doubtful; see the notes after them.", "values": {"infrared_active_lines": 21, "strongest_line_cm-1": null, "as_calculated_for_the_unstable_structure": {"strongest_line_cm-1": 964, "its_intensity_km_per_mol": 2015, "total_intensity_km_per_mol": 9151, "highest_polar_longitudinal_frequency_cm-1": 1187, "lines": [{"frequency_cm-1": -73, "symmetry": "Bg", "relative_intensity": null, "raman_active": true, "kinetic_energy": "O 97%", "motion": "turns PO₄ groups"}, {"frequency_cm-1": 36, "symmetry": "Au (∥ b)", "relative_intensity": 2, "raman_active": false, "kinetic_energy": "Ag 68%, O 18%"}, {"frequency_cm-1": 37, "symmetry": "Ag", "relative_intensity": null, "raman_active": true, "kinetic_energy": "Ag 100%"}, {"frequency_cm-1": 47, "symmetry": "Bu (⊥ b)", "relative_intensity": 2, "raman_active": false, "kinetic_energy": "Ag 81%"}, {"frequency_cm-1": 65, "symmetry": "Bu (⊥ b)", "relative_intensity": 2, "raman_active": false, "kinetic_energy": "Ag 85%"}, {"frequency_cm-1": 66, "symmetry": "Bg", "relative_intensity": null, "raman_active": true, "kinetic_energy": "Ag 97%"}, {"frequency_cm-1": 73, "symmetry": "Au (∥ b)", "relative_intensity": 2, "raman_active": false, "kinetic_energy": "Ag 58%, O 28%"}, {"frequency_cm-1": 100, "symmetry": "Ag", "relative_intensity": null, "raman_active": true, "kinetic_energy": "Ag 81%"}, {"frequency_cm-1": 103, "symmetry": "Au (∥ b)", "relative_intensity": 1, "raman_active": false, "kinetic_energy": "O 82%, Ag 17%", "motion": "turns PO₄ groups"}, {"frequency_cm-1": 136, "symmetry": "Bu (⊥ b)", "relative_intensity": 0, "raman_active": false, "kinetic_energy": "Ag 40%, Ga 31%, O 24%"}, {"frequency_cm-1": 176, "symmetry": "Bu (⊥ b)", "relative_intensity": 7, "raman_active": false, "kinetic_energy": "Ag 62%, O 23%"}, {"frequency_cm-1": 185, "symmetry": "Bg", "relative_intensity": null, "raman_active": true, "kinetic_energy": "O 73%, P 26%", "motion": "shifts PO₄ groups"}, {"frequency_cm-1": 195, "symmetry": "Ag", "relative_intensity": null, "raman_active": true, "kinetic_energy": "O 61%, P 20%, Ag 18%", "motion": "shifts PO₄ groups"}, {"frequency_cm-1": 220, "symmetry": "Au (∥ b)", "relative_intensity": 12, "raman_active": false, "kinetic_energy": "O 70%, Ga 29%"}, {"frequency_cm-1": 238, "symmetry": "Ag", "relative_intensity": null, "raman_active": true, "kinetic_energy": "O 73%, P 26%", "motion": "shifts PO₄ groups"}, {"frequency_cm-1": 244, "symmetry": "Bu (⊥ b)", "relative_intensity": 11, "raman_active": false, "kinetic_energy": "Ga 62%, O 28%"}, {"frequency_cm-1": 244, "symmetry": "Au (∥ b)", "relative_intensity": 19, "raman_active": false, "kinetic_energy": "O 60%, Ga 38%"}, {"frequency_cm-1": 249, "symmetry": "Bg", "relative_intensity": null, "raman_active": true, "kinetic_energy": "O 99%", "motion": "turns PO₄ groups"}, {"frequency_cm-1": 285, "symmetry": "Bu (⊥ b)", "relative_intensity": 28, "raman_active": false, "kinetic_energy": "O 49%, Ga 32%"}, {"frequency_cm-1": 328, "symmetry": "Bu (⊥ b)", "relative_intensity": 13, "raman_active": false, "kinetic_energy": "O 64%, Ga 33%", "motion": "stretches Ga–O"}, {"frequency_cm-1": 357, "symmetry": "Ag", "relative_intensity": null, "raman_active": true, "kinetic_energy": "O 84%, P 16%", "motion": "turns PO₄ groups"}, {"frequency_cm-1": 436, "symmetry": "Au (∥ b)", "relative_intensity": 2, "raman_active": false, "kinetic_energy": "O 98%", "motion": "bends PO₄ groups"}, {"frequency_cm-1": 437, "symmetry": "Bg", "relative_intensity": null, "raman_active": true, "kinetic_energy": "O 96%", "motion": "bends PO₄ groups"}, {"frequency_cm-1": 441, "symmetry": "Ag", "relative_intensity": null, "raman_active": true, "kinetic_energy": "O 98%", "motion": "bends PO₄ groups"}, {"frequency_cm-1": 457, "symmetry": "Bu (⊥ b)", "relative_intensity": 0, "raman_active": false, "kinetic_energy": "O 89%", "motion": "bends PO₄ groups"}, {"frequency_cm-1": 516, "symmetry": "Au (∥ b)", "relative_intensity": 6, "raman_active": false, "kinetic_energy": "O 62%, P 34%", "motion": "bends PO₄ groups"}, {"frequency_cm-1": 520, "symmetry": "Bg", "relative_intensity": null, "raman_active": true, "kinetic_energy": "O 73%, P 27%", "motion": "bends PO₄ groups"}, {"frequency_cm-1": 531, "symmetry": "Bu (⊥ b)", "relative_intensity": 20, "raman_active": false, "kinetic_energy": "O 69%, P 30%", "motion": "bends PO₄ groups"}, {"frequency_cm-1": 540, "symmetry": "Ag", "relative_intensity": null, "raman_active": true, "kinetic_energy": "O 71%, P 28%", "motion": "bends PO₄ groups"}, {"frequency_cm-1": 613, "symmetry": "Ag", "relative_intensity": null, "raman_active": true, "kinetic_energy": "O 80%, P 20%", "motion": "bends PO₄ groups"}, {"frequency_cm-1": 617, "symmetry": "Bu (⊥ b)", "relative_intensity": 25, "raman_active": false, "kinetic_energy": "O 67%, P 29%", "motion": "bends PO₄ groups"}, {"frequency_cm-1": 937, "symmetry": "Bg", "relative_intensity": null, "raman_active": true, "kinetic_energy": "O 60%, P 40%", "motion": "stretches P–O antisymmetrically"}, {"frequency_cm-1": 964, "symmetry": "Bu (⊥ b)", "relative_intensity": 35, "raman_active": false, "kinetic_energy": "O 87%", "motion": "stretches P–O"}, {"frequency_cm-1": 964, "symmetry": "Au (∥ b)", "relative_intensity": 100, "raman_active": false, "kinetic_energy": "O 60%, P 40%", "motion": "stretches P–O antisymmetrically"}, {"frequency_cm-1": 976, "symmetry": "Bu (⊥ b)", "relative_intensity": 69, "raman_active": false, "kinetic_energy": "O 72%, P 28%", "motion": "stretches P–O antisymmetrically"}, {"frequency_cm-1": 977, "symmetry": "Ag", "relative_intensity": null, "raman_active": true, "kinetic_energy": "O 94%", "motion": "stretches P–O"}, {"frequency_cm-1": 1002, "symmetry": "Ag", "relative_intensity": null, "raman_active": true, "kinetic_energy": "O 61%, P 39%", "motion": "stretches P–O antisymmetrically"}, {"frequency_cm-1": 1111, "symmetry": "Bu (⊥ b)", "relative_intensity": 97, "raman_active": false, "kinetic_energy": "O 65%, P 34%", "motion": "stretches P–O antisymmetrically"}, {"frequency_cm-1": 1114, "symmetry": "Ag", "relative_intensity": null, "raman_active": true, "kinetic_energy": "O 63%, P 37%", "motion": "stretches P–O antisymmetrically"}]}}, "structure": {"cell": {"a": 8.454, "b": 5.277, "c": 7.443, "beta": 95.47}, "sites": [["Ag", "2a", 0, 0, 0], ["Ag", "4i", 0.3493, 0, 0.8403], ["Ga", "2c", 0, 0, 0.5], ["P", "4i", 0.3351, 0, 0.3042], ["O", "4i", 0.2215, 0, 0.4496], ["O", "4i", 0.2455, 0, 0.1132], ["O", "8j", 0.055, 0.2632, 0.6851]], "relaxed_in": "r²SCAN", "starting_structure": "a calculated one, made by putting other elements into a structure from the Materials Project or the Crystallography Open Database and relaxing it with the learned potential PET-OMat"}, "ground_state": {"method": "r²SCAN", "program": "dft", "energy_above_hull_meV_per_atom": 14, "magnetic_order": "none"}, "notes_on_the_results": {"notes": ["The second strongest line, at 1111 cm⁻¹, is 97% as strong as the strongest, so a small error could make them change places. No line or strength counts as a value, since the structure is unstable.", "The Born charges, as means over directions and each element's atoms, are 1.34 for Ag, 3.75 for Ga, 3.67 for P and −1.89 for O. A line's dipole needn't follow from the mean Born charges, since their principal values run from 0.86 to 1.72 for Ag and from −2.99 to −1.16 for O.", "An imaginary frequency means that in r²SCAN the crystal would distort along that vibration. Moving the atoms along the vibration at 73i cm⁻¹ would lower the space group to P-1."]}, "run_times": {"this_property": ["r²SCAN DFPT Γ-point phonons, permittivity and Born charges with their ground state (14 atoms, 96 k-points, further k-points of its own for the field's response): 43 s on 16 vCPUs (AMD EPYC)."]}}